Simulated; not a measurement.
{"formula": "Ca2YInO", "space_group": "P4/mmm", "property": "electric field gradients and quadrupole couplings", "method": {"name": "r²SCAN", "program": "dft", "known_error": "In our tests on 74 crystals, 83 quadrupole couplings of various elements lay typically 10% from the measured ones, and within 25% four times in five, though small ones can be far off."}, "notes": ["The gradients are for atoms at rest. Vzz is the tensor's principal value of largest size. A coupling is the size of eQVzz/h, for the isotope's tabulated quadrupole moment Q (Stone, IAEA, INDC(NDS)-0833, 2021).", "Spin–orbit coupling is left out, which can move the gradients at and beside In. In our tests it moved some heavy elements' by next to nothing, and Bi's in Bi₂Se₃ by over half."], "caution": "Some of these results are doubtful; see the notes after them.", "values": {"sites": {"Ca": {"Vzz_1e21_V_per_m2": -1.89, "asymmetry": 0.68, "isotope": "43Ca", "quadrupole_coupling_size_MHz": 1.86, "highest_NQR_line_MHz": 0.38}, "Y": {"Vzz_1e21_V_per_m2": -2.53, "asymmetry": 0.0}, "In": {"Vzz_1e21_V_per_m2": -0.76, "asymmetry": 0.0, "Vzz_axis": "along c", "isotope": "115In", "quadrupole_coupling_size_MHz": 14.2, "highest_NQR_line_MHz": 2.36}, "O": {"Vzz_1e21_V_per_m2": 1.28, "asymmetry": 0.0, "isotope": "17O", "quadrupole_coupling_size_MHz": 0.792, "highest_NQR_line_MHz": 0.238}}}, "structure": {"cell": {"a": 4.791, "c": 4.857}, "sites": [["Ca", "2e", 0, 0.5, 0.5], ["Y", "1a", 0, 0, 0], ["In", "1c", 0.5, 0.5, 0], ["O", "1b", 0, 0, 0.5]], "relaxed_in": "r²SCAN", "starting_structure": "a calculated one from the Open Quantum Materials Database"}, "ground_state": {"method": "r²SCAN", "program": "dft", "energy_above_hull_meV_per_atom": 0, "magnetic_order": "none"}, "notes_on_the_results": {"notes": ["By Löwdin's projections, In's p orbital along the axis of Vzz holds 1.01 electrons, and the two across it 0.97 each on average. These counts move charge from anions to cations, so they compare only between sites with like neighbours, and to about 0.03 electron. In our tests an imbalance of under 0.2 electron followed the gradient poorly.", "At Ca, Y and O, a coarser mesh of k-points may change the gradient by up to a quarter, or by 0.04 × 10²¹ V/m² where it is small.", "The remaining notes are on the crystal's structure and ground state.", "The ground state's bands, in r²SCAN, touch or overlap only slightly, and that functional can close a real gap."]}, "run_times": {"this_property": ["r²SCAN single point with electric field gradients, 2 runs (5 atoms): 14 s (1,694 k-points) and 25 s (3,528 k-points) on 4 vCPUs (AMD EPYC).", "r²SCAN single point (5 atoms, 768 k-points): 14 s on 4 vCPUs (AMD EPYC).", "Together these used 3.5 vCPU-minutes."]}}